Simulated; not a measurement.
{"formula": "RuPd4Al5", "space_group": "P4/mmm", "property": "optical response and colour of a metal", "method": {"name": "r²SCAN", "program": "dft", "known_error": "In our tests on 21 metals, its reflectance near 633 nm missed the measured one by 4 percentage points in the median, but by 19 to 28 in copper, TiN and AuAl₂, and in an earlier test by 38 in VN."}, "notes": ["The spectrum is that of independent particles, without local fields or spin–orbit coupling. The free electrons' damping isn't calculated, but taken as 0.1 eV. The transitions between bands are smeared by 0.1 eV, and their lifetimes, which would smooth peaks and dips, are left out.", "A reflectance is a flat surface's at normal incidence, and the colour is that of its mirror reflection in daylight. They and ε are means over polarisations. The film is free-standing and has that mean ε, and the sunlight is AM1.5G. The sphere is far smaller than the wavelength, and a value for a range is a mean over photon energy. The dip is the lowest clear local minimum from 390 to 750 nm, and its place is only rough.", "The lowest plasmon is taken as the first energy at which ε₁ rises through zero with an ε₂ under 2, or under 5 if that zero is sharp. The strongest peak of energy loss can lie far higher. Over 8 eV ε₁ often grazes zero, so the plasmon can be many eV wide, and another zero could have counted. Its energy hasn't been tested against measurement."], "values": {"unscreened_plasma_energy_of_free_electrons_eV": 6.03, "least_unscreened_plasma_energy_over_polarisations_eV": 4.61, "polarisation_of_plasmon_and_onset": "across c", "lowest_plasmon_eV": 18.7, "interband_onset_eV": null, "reflectance_percent": {"450 nm": 30, "550 nm": 53, "633 nm": 66, "650 nm": 67}, "permittivity_at_633_nm": {"ε1": -8.2, "ε2": 8.2}, "dip_in_reflectance": {"wavelength_nm": 420, "reflectance_percent": 27}, "interband_ε2": {"0.5 eV": 50, "0.75 eV": 34, "1 eV": 27, "1.25 eV": 19, "1.5 eV": 11, "2 eV": 7.3, "3 eV": 5.8, "5 eV": 5.9}, "plasmonic_quality_−ε1/ε2_at_633_nm": 1.0, "colour_CIELAB": {"L*": 78, "a*": 4, "b*": 26, "C*": 26}, "sunlight_absorbed_by_an_opaque_piece_percent": 34, "daylight_through_a_10_nm_film_percent": 51, "width_of_hyperbolic_range_eV": 0.0, "absorption_of_a_small_sphere_in_water_um2_per_um3": {"400 to 700 nm": 30, "700 to 1350 nm": 4.8}, "mean_interband_ε2_from_800_to_2500_nm": 27}, "structure": {"cell": {"a": 3.042, "c": 15.118}, "sites": [["Ru", "1a", 0, 0, 0], ["Pd", "2g", 0, 0, 0.1974], ["Pd", "2g", 0, 0, 0.3966], ["Al", "1d", 0.5, 0.5, 0.5], ["Al", "2h", 0.5, 0.5, 0.0917], ["Al", "2h", 0.5, 0.5, 0.2979]], "relaxed_in": "r²SCAN", "starting_structure": "a calculated one from the Alexandria database"}, "ground_state": {"method": "r²SCAN", "program": "dft", "energy_above_hull_meV_per_atom": 27, "magnetic_order": "none"}, "notes_on_the_results": {"notes": ["The free electrons' plasma energy is 6.03 eV (6.6 across c and 4.6 along c). The plasmon is given for light polarised across c, where the crystal conducts best. That polarisation's ε₁ first rises through zero at 2.63 eV, but with an ε₂ of 5.4 that is too damped to count as a plasmon. The lowest zero that is sharp, or has little loss, is the plasmon at 18.70 eV.", "Up to 8 eV, the mean ε₂ of the transitions between bands has a local peak of 10 at 4.0 eV. For light polarised across c, the ε₂ of the transitions between bands is already over 1 at 0.3 eV, the lowest energy that is looked at, so no onset is given. A clear window, in which it stays under 1 just above the plasmon, is looked for only where the plasmon lies under 5 eV.", "Between 0.5 and 5 eV, a small sphere of it in water absorbs with its most prominent peak at 2.39 eV, where its cross-section for each volume is 43 μm² per μm³ and ε is −2.5 + 5.3i for the polarisation that absorbs most. The sphere's plasmon needs ε₁ near −3.5 and a small ε₂.", "From 4.51 eV to 4.74 eV, ε₁ is negative for one polarisation and positive for another, and that is the widest of several such stretches. But to count as hyperbolic it has to be larger in size than ε₂ in both, and no such range is 0.05 eV wide. Within that stretch it comes nearest at 4.64 eV, where ε is 0.63 + 5.6i across c and −0.23 + 7.3i along c."]}, "run_times": {"this_property": ["r²SCAN single point with independent-particle optics (10 atoms, 392 k-points, 123 bands, k·p interpolation between the k-points): 1.9 min on 4 vCPUs (AMD EPYC)."]}}